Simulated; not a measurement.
{"series": "Binding of SO₄²⁻, to give Mn(II) with n × sulfate, at a net charge of +2 − 2n", "what_changes": "the number of ligands, n", "about": "These values are gathered from the members' own records, and the series may have further members that aren't given here. A pair of members is compared in the methods that have both. The methods disagree on it if two put it in opposite orders, each by more than any stated margin, and it's otherwise too close to tell if one is within that margin. Signs are counted likewise. A percentage is null where the mean size is within the margin. Agreement between methods doesn't show that they're right.", "quantities": [{"quantity": "log₁₀ K of binding, with 12 outer waters", "methods_and_checks": ["Single points in def2-TZVPD and SMD water, with any CCSD(T) in a local approximation (DLPNO) and near its basis limit, on B3LYP-D4's structures and vibrations of the lowest forms that a learned potential proposed, at 25 °C. Any CCSD(T) has ωB97M-V's outer waters. All methods share their arrangements, which scatter by about 6 kJ/mol a solute, so small differences between members may be chance. Against 553 binding constants that were measured, or follow from measured constants, ωB97M-V's values with 12 outer waters were 2.5 powers of ten off on average (50% of their mean size), with a mean error of +1.8. The other methods' average misses were: PBE0-D3(BJ) 3.3, r²SCAN-D4 2.9, CCSD(T) 2.5 (on 131). Between like-charged cases that differ only in the ion or the ligand, the 2741 changes were off by 67% of their measured mean size, and 92% of the 1754 of a power of ten or more had the right sign. Within one oxidation state, the 2708 changes were off by 67% of their measured mean size, and 92% of the 1736 of a power of ten or more had the right sign. The check of ωB97M-V, whose marks were 2 powers of ten, 50% and 85%, was missed."], "members": [{"member": "n = 1", "note": "[Mn(H₂O)₆]²⁺ + SO₄²⁻ ⇌ [Mn(SO₄)(H₂O)₅] + H₂O.", "ωB97M-V": 3.6, "PBE0-D3(BJ)": 5.0, "r²SCAN-D4": 4.4}, {"member": "n = 2", "note": "[Mn(SO₄)(H₂O)₅] + SO₄²⁻ ⇌ [Mn(SO₄)₂(H₂O)₄]²⁻ + H₂O.", "ωB97M-V": -0.1, "PBE0-D3(BJ)": -0.1, "r²SCAN-D4": -0.3}], "agreement": {"margin": 0.5, "all methods": {"on_each_member's_sign": {"agree": 1, "disagree": 0, "too_close_to_tell": 1}, "on_each_pair's_order": {"agree": 1, "disagree": 0}}, "PBE0-D3(BJ) against ωB97M-V": {"on_each_member's_sign": {"agree": 1, "disagree": 0, "too_close_to_tell": 1}, "on_each_pair's_order": {"agree": 1, "disagree": 0}, "mean_difference": 0.7, "mean_absolute_difference_as_percent_of_the_mean_size": 37.8, "mean_absolute_difference_in_changes_between_members_as_percent_of_their_mean_size": 37.8}, "r²SCAN-D4 against ωB97M-V": {"on_each_member's_sign": {"agree": 1, "disagree": 0, "too_close_to_tell": 1}, "on_each_pair's_order": {"agree": 1, "disagree": 0}, "mean_difference": 0.3, "mean_absolute_difference_as_percent_of_the_mean_size": 27.0, "mean_absolute_difference_in_changes_between_members_as_percent_of_their_mean_size": 27.0}}}, {"quantity": "log₁₀ K of binding, with no outer waters", "methods_and_checks": ["Single points in def2-TZVPD and SMD water, with any CCSD(T) in a local approximation (DLPNO) and near its basis limit, on B3LYP-D4's structures and vibrations of the lowest forms that a learned potential proposed, at 25 °C. Each species' form was chosen by ωB97M-V, allowing for outer waters, and so needn't be its lowest without them, or in another method. Against 553 binding constants that were measured, or follow from measured constants, ωB97M-V's values with no outer waters were 9.3 powers of ten off on average (185% of their mean size), with a mean error of +9.3. The other methods' average misses were: PBE0-D3(BJ) 10.0, r²SCAN-D4 10.1, LC-ωPBE-D3(BJ) 10.4, CCSD(T) 9.1 (on 188). Between like-charged cases that differ only in the ion or the ligand, the 2741 changes were off by 121% of their measured mean size, and 93% of the 1754 of a power of ten or more had the right sign. Within one oxidation state, the 2708 changes were off by 120% of their measured mean size, and 93% of the 1736 of a power of ten or more had the right sign. The check of ωB97M-V, whose marks were 2 powers of ten, 50% and 85%, was missed."], "members": [{"member": "n = 1", "note": "[Mn(H₂O)₆]²⁺ + SO₄²⁻ ⇌ [Mn(SO₄)(H₂O)₅] + H₂O.", "ωB97M-V": 9.8, "PBE0-D3(BJ)": 10.7, "r²SCAN-D4": 11.3, "LC-ωPBE-D3(BJ)": 9.9}, {"member": "n = 2", "note": "[Mn(SO₄)(H₂O)₅] + SO₄²⁻ ⇌ [Mn(SO₄)₂(H₂O)₄]²⁻ + H₂O.", "ωB97M-V": 6.9, "PBE0-D3(BJ)": 7.7, "r²SCAN-D4": 8.4, "LC-ωPBE-D3(BJ)": 6.9}], "agreement": {"margin": 0.5, "all methods": {"on_each_member's_sign": {"agree": 2, "disagree": 0}, "on_each_pair's_order": {"agree": 1, "disagree": 0}}, "PBE0-D3(BJ) against ωB97M-V": {"on_each_member's_sign": {"agree": 2, "disagree": 0}, "on_each_pair's_order": {"agree": 1, "disagree": 0}, "mean_difference": 0.85, "mean_absolute_difference_as_percent_of_the_mean_size": 10.2, "mean_absolute_difference_in_changes_between_members_as_percent_of_their_mean_size": 3.4}, "r²SCAN-D4 against ωB97M-V": {"on_each_member's_sign": {"agree": 2, "disagree": 0}, "on_each_pair's_order": {"agree": 1, "disagree": 0}, "mean_difference": 1.5, "mean_absolute_difference_as_percent_of_the_mean_size": 18.0, "mean_absolute_difference_in_changes_between_members_as_percent_of_their_mean_size": 0.0}, "LC-ωPBE-D3(BJ) against ωB97M-V": {"on_each_member's_sign": {"agree": 2, "disagree": 0}, "on_each_pair's_order": {"agree": 1, "disagree": 0}, "mean_difference": 0.05, "mean_absolute_difference_as_percent_of_the_mean_size": 0.6, "mean_absolute_difference_in_changes_between_members_as_percent_of_their_mean_size": 3.4}}}, {"quantity": "the product's shortest bond from the centre to that ligand, in Å", "methods_and_checks": ["B3LYP-D4 in C-PCM water, with no outer waters. Each species' form was chosen by ωB97M-V, allowing for outer waters, and so needn't be its lowest without them, or in another method."], "members": [{"member": "n = 1", "note": "In [Mn(SO₄)(H₂O)₅].", "B3LYP-D4": 2.137}, {"member": "n = 2", "note": "In [Mn(SO₄)₂(H₂O)₄]²⁻.", "B3LYP-D4": 2.148}]}]}